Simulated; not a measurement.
{"formula": "VNi3Ga2", "space_group": "P4/mmm", "property": "plasma frequency and Fermi velocity", "method": {"name": "r²SCAN", "program": "The DFT code and BoltzTraP2 26.3.1", "known_error": "In our tests on 28 metals, its plasma frequencies missed the measured ones by 13% in the median and were mostly too high, most of all in the magnets Fe and FeSn, at 1.7 and 2.6 times the measured."}, "notes": ["BoltzTraP2 interpolated the bands from 900 irreducible k-points. The sums over the Fermi surface are at 300 K, without spin–orbit coupling. The plasma frequency is Drude's, unscreened. All electrons are taken to have one mean free path λ, which isn't calculated. Correlations that make electrons heavier are left out.", "These are the figures of the magnetic order that is given, and can change much with that order.", "The remaining notes are on the crystal's structure and ground state.", "r²SCAN can give a metal moments that are too large, or that the real one lacks, and can choose the wrong order."], "values": {"plasma_frequency_eV": 4.05, "rms_fermi_velocity_1e5_m_per_s": 3.59, "resistivity_times_mean_free_path_1e-16_ohm_m2": 11.8, "lowest_plasma_frequency_eV": 3.49, "highest_plasma_frequency_eV": 4.31, "resistivity_times_mean_free_path_along_best_axis_1e-16_ohm_m2": 10.1, "resistivity_times_mean_free_path_along_worst_axis_1e-16_ohm_m2": 17.6}, "structure": {"cell": {"a": 2.786, "c": 9.275}, "sites": [["V", "1a", 0, 0, 0], ["Ni", "1d", 0.5, 0.5, 0.5], ["Ni", "2h", 0.5, 0.5, 0.1748], ["Ga", "2g", 0, 0, 0.335]], "relaxed_in": "r²SCAN", "starting_structure": "a calculated one from the Alexandria database"}, "ground_state": {"method": "r²SCAN", "program": "dft", "energy_above_hull_meV_per_atom": 56, "magnetic_order": "antiferromagnetic"}, "notes_on_the_results": {"notes": ["The plasma frequency is 4.31 eV in the ab plane and 3.49 along c, with a root mean square of 4.05. On their own k-mesh, these sums have 0.59 states per eV and atom at the Fermi level.", "The resistivity times λ is 10.1 × 10⁻¹⁶ Ω m² in the ab plane and 17.6 along c, with a harmonic mean of 11.8."]}, "run_times": {"this_property": ["r²SCAN single point with band energies, 8 runs (12 atoms, 648 k-points, spin-polarised): from 19 s (bands at 77 k-points) to 52 s (bands at 450 k-points) on 16 vCPUs (AMD EPYC), summing to 5.0 min.", "BoltzTraP2, band interpolation and Boltzmann transport, 4 runs (12 atoms, 20 bands): from 9 s (77 irreducible k-points) to 17 s (900 irreducible k-points) on 4 vCPUs (AMD EPYC), summing to 46 s.", "Together these used 83 vCPU-minutes."]}}